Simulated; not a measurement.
{"formula": "Mg2TaN3", "space_group": "Cmc2_1", "property": "Raman spectrum", "method": {"name": "harmonic modes at Γ, from force constants, Born charges and Raman tensors by perturbation theory in r²SCAN, with Placzek's formula for a powder's areas at 532 nm and 300 K, off resonance", "program": "The DFT code, with our own scripts for the modes, their symmetries and their areas", "known_error": "In our tests on 40 insulators, half of 110 measured Raman lines were met within 1.4%, and nine in ten within 7%; the line of largest area was the one that is measured strongest in 8 of 10 crystals (whose spectra we took from memory), and no efficiency was set against a measured one."}, "notes": ["Strongest means of largest area. Widths aren't calculated, and a narrow line may stand taller.", "Only a few kinds of bond are examined in naming a mode's motion, so it may also stretch others.", "Stability away from Γ wasn't calculated.", "The values leave out spin–orbit coupling.", "The remaining notes are on the crystal's structure and ground state.", "The gap in r²SCAN is typically 20 to 30% too narrow, by our tests."], "structure": {"cell": {"a": 10.123, "b": 5.94, "c": 5.259}, "sites": [["Mg", "8b", 0.1696, 0.1612, 0], ["Ta", "4a", 0, 0.3321, 0.4995], ["N", "4a", 0, 0.3498, 0.876], ["N", "8b", 0.1557, 0.176, 0.3994]], "relaxed_in": "r²SCAN", "starting_structure": "a calculated one from the Materials Project"}, "values": {"lines_allowed_by_symmetry": 33, "strongest_line_cm-1": 850, "strongest_line_percent_of_area": 37, "strongest_line_efficiency_1e-9_per_cm_per_sr": 180, "total_efficiency_1e-9_per_cm_per_sr": 480, "lines": [{"frequency_cm-1": 136, "symmetry": "A2", "area_percent_of_strongest": 3, "kinetic_energy_and_motion": "Ta 82%"}, {"frequency_cm-1": 149, "symmetry": "A1", "area_percent_of_strongest": 5, "kinetic_energy_and_motion": "Ta 74%"}, {"frequency_cm-1": 192, "symmetry": "B2", "area_percent_of_strongest": "<1", "kinetic_energy_and_motion": "Ta 90%"}, {"frequency_cm-1": 228, "symmetry": "A1", "area_percent_of_strongest": 1, "kinetic_energy_and_motion": "Mg 62%, Ta 27%"}, {"frequency_cm-1": 248, "symmetry": "B2", "area_percent_of_strongest": 5, "kinetic_energy_and_motion": "Mg 60%, Ta 21%, N 19%"}, {"frequency_cm-1": 252, "symmetry": "A2", "area_percent_of_strongest": "<1", "kinetic_energy_and_motion": "Mg 72%, N 22%"}, {"frequency_cm-1": 269, "symmetry": "B1", "area_percent_of_strongest": 2, "kinetic_energy_and_motion": "Mg 89%"}, {"frequency_cm-1": 271, "symmetry": "A2", "area_percent_of_strongest": "<1", "kinetic_energy_and_motion": "Mg 92%"}, {"frequency_cm-1": 300, "symmetry": "B1", "area_percent_of_strongest": "<1", "kinetic_energy_and_motion": "Mg 67%, Ta 20%"}, {"frequency_cm-1": 301, "symmetry": "A1", "area_percent_of_strongest": 2, "kinetic_energy_and_motion": "Mg 76%, Ta 16%"}, {"frequency_cm-1": 322, "symmetry": "B2", "area_percent_of_strongest": 4, "kinetic_energy_and_motion": "Mg 93%"}, {"frequency_cm-1": 323, "symmetry": "A2", "area_percent_of_strongest": 7, "kinetic_energy_and_motion": "Mg 74%, N 23%"}, {"frequency_cm-1": 341, "symmetry": "A1", "area_percent_of_strongest": 4, "kinetic_energy_and_motion": "Mg 92%"}, {"frequency_cm-1": 343, "symmetry": "B1", "area_percent_of_strongest": 2, "kinetic_energy_and_motion": "Mg 86%"}, {"frequency_cm-1": 358, "symmetry": "B2", "area_percent_of_strongest": "<1", "kinetic_energy_and_motion": "Mg 96%"}, {"frequency_cm-1": 430, "symmetry": "A2", "area_percent_of_strongest": "<1", "kinetic_energy_and_motion": "N 71%, Mg 29%"}, {"frequency_cm-1": 440, "symmetry": "A1", "area_percent_of_strongest": 10, "kinetic_energy_and_motion": "N 75%, Mg 24%"}, {"frequency_cm-1": 444, "symmetry": "B1", "area_percent_of_strongest": 3, "kinetic_energy_and_motion": "N 89%"}, {"frequency_cm-1": 457, "symmetry": "B1", "area_percent_of_strongest": 6, "kinetic_energy_and_motion": "N 80%, Mg 20%"}, {"frequency_cm-1": 471, "symmetry": "A2", "area_percent_of_strongest": 7, "kinetic_energy_and_motion": "N 90%"}, {"frequency_cm-1": 487, "symmetry": "B2", "area_percent_of_strongest": "<1", "kinetic_energy_and_motion": "N 91%"}, {"frequency_cm-1": 494, "symmetry": "A2", "area_percent_of_strongest": "<1", "kinetic_energy_and_motion": "N 84%, Mg 16%"}, {"frequency_cm-1": 504, "symmetry": "B1", "area_percent_of_strongest": 7, "kinetic_energy_and_motion": "N 87%"}, {"frequency_cm-1": 527, "symmetry": "B2", "area_percent_of_strongest": 11, "kinetic_energy_and_motion": "N 79%, Mg 21%"}, {"frequency_cm-1": 537, "symmetry": "A1", "area_percent_of_strongest": 8, "kinetic_energy_and_motion": "N 84%"}, {"frequency_cm-1": 568, "symmetry": "A1", "area_percent_of_strongest": 9, "kinetic_energy_and_motion": "N 96%; stretches Ta–N"}, {"frequency_cm-1": 611, "symmetry": "B2", "area_percent_of_strongest": 19, "kinetic_energy_and_motion": "N 94%; stretches Ta–N"}, {"frequency_cm-1": 649, "symmetry": "A1", "area_percent_of_strongest": 15, "kinetic_energy_and_motion": "N 95%; stretches Ta–N"}, {"frequency_cm-1": 676, "symmetry": "B2", "area_percent_of_strongest": 2, "kinetic_energy_and_motion": "N 93%; stretches Ta–N"}, {"frequency_cm-1": 723, "symmetry": "A2", "area_percent_of_strongest": 1, "kinetic_energy_and_motion": "N 92%; stretches Ta–N"}, {"frequency_cm-1": 729, "symmetry": "B1", "area_percent_of_strongest": "<1", "kinetic_energy_and_motion": "N 92%; stretches Ta–N"}, {"frequency_cm-1": 850, "symmetry": "A1", "area_percent_of_strongest": 100, "kinetic_energy_and_motion": "N 97%; stretches Ta–N"}, {"frequency_cm-1": 860, "symmetry": "B2", "area_percent_of_strongest": 31, "kinetic_energy_and_motion": "N 99%; stretches Ta–N"}], "optical_modes_by_where_symmetry_allows_them": {"Raman": "8A2", "Raman and infrared": "9A1 + 7B1 + 9B2"}, "mean_electronic_permittivity": 4.89}, "ground_state": {"method": "r²SCAN", "program": "dft", "energy_above_hull_meV_per_atom": 53, "magnetic_order": "none"}, "notes_on_the_results": {"notes": ["In the vibration at 850 cm⁻¹, with the largest move of an atom taken as 0.1 Å, the first-order changes of length include +0.01 to +0.10 Å for Ta–N (1.90 to 2.00 Å long, and changing most at 1.90) and −0.05 to −0.02 Å for Mg–N (2.08 to 2.15 Å long, and changing most at 2.08).", "For the three strongest lines, the sites with at least 15% of the kinetic energy are: N2 (94%) in the A1 line at 850 cm⁻¹; N2 (62%) and N1 (37%) in the B2 line at 860 cm⁻¹; N1 (92%) in the B2 line at 611 cm⁻¹. An element's sites are numbered in the structure's order.", "Polar modes are given at their transverse frequencies, with only the Raman area that is scattered within about 15 cm⁻¹ of those. Their longitudinal and oblique waves scatter at other frequencies, up to 873 cm⁻¹, and are left out of the lines, the total and the shares.", "The remaining notes are on the crystal's structure and ground state.", "The crystal lies 53 meV per atom above another structure of this formula, one built by analogy with a form of Mg₂NbN₃, in space group C2/m."]}, "run_times": {"this_property": ["r²SCAN DFPT Γ-point phonons, permittivity and Born charges with their ground state (12 atoms, 72 k-points, further k-points of its own for the field's response): 50 s on 4 vCPUs (AMD EPYC 9R45).", "r²SCAN DFPT Raman tensors and χ⁽²⁾ with their ground state (12 atoms, 3×3×3 k-mesh, 80-point k-mesh for the density and further k-points of its own for the field's response): 34 s on 16 vCPUs (Intel Xeon).", "Together these used 12 vCPU-minutes."]}}